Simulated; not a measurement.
{"formula": "MnFe4B2P", "space_group": "I4/mcm", "property": "surface energy and work function", "of": {"face": "(0 0 1)", "terminations": ["P, with 2 Fe at 1.12 Å beneath it as cut", "2 Fe, with MnB2 at 1.44 Å beneath it as cut"]}, "method": {"name": "r²SCAN on a slab", "program": "dft", "known_error": "In our r²SCAN tests on four faces of Fe and Ni, work functions were 0.25 to 1.0 eV too low, and Fe's mean surface energy matched measurement; other magnets' are untested."}, "notes": ["The slab was started in the crystal's magnetic order, and no other was tried at the face.", "The surface stress is rough: in our test on one face of a metal, it went from 0.8 to 1.9 N/m with the mesh and the thickness.", "The moments are sizes, for each element's outermost atoms, however deep those lie. Each is within a sphere whose radius is about 0.4 of its atom's shortest bond, so a change in that bond at the face changes the value by that alone.", "The cut breaks 39.5 Fe–Fe (2.58 to 2.91 Å), 26.3 Fe–P (2.34 Å) and 6.6 Mn–P (2.56 Å) bonds per nm², for the two new faces together.", "The slab's two sides differ, so its energy and stress are their means, and any pair of numbers is in the order of the terminations.", "The slab is bare and stoichiometric. A learned potential (PET-OMat) chose its cut and starting positions, from which r²SCAN relaxed it, with its middle held. A reconstruction may have been missed, and no other thickness was tried.", "The remaining notes are on the crystal's structure and ground state.", "r²SCAN puts the magnetic metals Cr, Fe and Co too low in energy beside many of their compounds, so one that has been made can seem unstable, most of all where that element is among its competing phases.", "r²SCAN can give a metal moments that are too large, or that the real one lacks, and can choose the wrong order."], "values": {"mean_surface_energy_J_per_m2": 2.07, "work_function_eV": [5.08, 4.09], "mean_tensile_surface_stress_averaged_over_directions_N_per_m": 1.1, "outer_atoms_move_out_from_slab_middle_A": [{"P": -0.07}, {"Fe": -0.04}], "moment_within_spheres_of_topmost_atoms_μB": [{"Fe": 2.12, "Mn": 2.61}, {"Fe": 2.67, "Mn": 2.55}], "their_moment_within_spheres_in_the_crystal_μB": [{"Fe": 2.19, "Mn": 2.69}, {"Fe": 2.19, "Mn": 2.69}]}, "structure": {"cell": {"a": 5.515, "c": 10.255}, "sites": [["Mn", "4c", 0, 0, 0], ["Fe", "16l", 0.1686, 0.6686, 0.1407], ["B", "8h", 0.3829, 0.8829, 0], ["P", "4a", 0, 0, 0.25]], "relaxed_in": "r²SCAN", "starting_structure": "a calculated one from the Materials Project", "slab": {"atoms": 32, "thickness_A": 10.3, "surface_cell": {"a": 5.52, "b": 5.52, "gamma": 90.0}}}, "ground_state": {"method": "r²SCAN", "program": "dft", "energy_above_hull_meV_per_atom": 38, "magnetic_order": "ferromagnetic"}, "notes_on_the_results": {"notes": ["Another cut of this face gives 1.96 J/m²."]}, "run_times": {"this_property": ["The learned potential PET-OMat, first guess at the structure, which DFT may not use (16 atoms): 12 s on 4 vCPUs (AMD EPYC).", "The learned potential PET-OMat, screening and relaxations of candidate slabs, 3 runs (at most 96 atoms): from 85 s (1 face) to 2.5 min (13 faces) on 16 vCPUs, summing to 5.4 min.", "r²SCAN relaxation in a fixed cell, 6 runs (spin-polarised, cell with vacuum): from 39 s (32 atoms, 49 k-points, 6 steps) to 9.6 min (96 atoms, 28 k-points, 8 steps) on 16 vCPUs (AMD EPYC), summing to 22 min.", "r²SCAN single point, 11 runs (spin-polarised): from 62 s (32 atoms, 100 k-points, cell with vacuum) to 8.2 min (96 atoms, 50 k-points, cell with vacuum) on 16 vCPUs, summing to 32 min.", "Together these used 16 vCPU-hours.", "These runs were for 6 cuts of its faces together."]}}